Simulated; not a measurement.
{"step": "MoO(NH)Cl* → MoOCl* + NH*", "face": "β-Mo₂N(001)", "about": "Part of a network of reactions for the thermal atomic layer deposition of Mo2N on itself. The slab was cut from the crystal at rev-vdW-DF2's lattice (a = 4.244, c = 7.987 Å), and is 10.3 Å thick, with its lowest 67% of atoms held and Mo and N outermost. In rev-vdW-DF2 it had the lowest surface energy of 12 endings with the film's own formula, of 8 low-index faces that aren't polar, each in its smallest cell. In rev-vdW-DF2's tests of this slab with Cl, CO and an adatom, a finer k-mesh than the energies' moved an energy of adsorption by up to 0.03 eV (1.3%), a wider cell (where the site was the same) by 0.01 eV (0.4%), and more held layers by 0.01 eV (0.6%), where the percentages are of those energies' mean size. In rev-vdW-DF2 3.5% of the bulk crystal's phonon modes are imaginary, down to 125i cm⁻¹, so it may distort, though this slab didn't. By that functional's static energies this ending would take up more N wherever the film is stable, so a lone fragment here binds to a face that would probably be partly covered. Vibrations are taken on a rigid slab, so by the reduced mass the stretch of a bond to one of its N, other than H's, can be a quarter or more too low. The film is taken to be this form of the crystal, though it may grow in another, or be amorphous.", "method": "Plane-wave PAW DFT in our DFT code. rev-vdW-DF2 made the structures and vibrations, from starts that learned potentials proposed, and r²SCAN+rVV10, optB88-vdW and RPBE are single points on those structures. optB88-vdW is close kin to rev-vdW-DF2, so their agreement shows little, and RPBE has no dispersion, so it binds large fragments too weakly. A star marks what is adsorbed. Each fragment is alone in its cell on a clean face, where a film that grows is crowded and rough. Energies are electronic, with no zero-point energy unless they say so. The slab is Mo72N36, with its lowest 72 atoms held, in a cell of 1.08 nm² by 27.5 Å, with a dipole correction. Its k-mesh is 2×2 shifted for structures and 3×3 shifted for energies, which are extrapolated from a Gaussian smearing of 0.2 eV. Each energy had a search for lower electronic states. rev-vdW-DF2's also tested for a magnet, and the other methods have spin only where it found one. Wavenumbers are with the slab held still, so by the reduced mass the stretch of a bond to one of its atoms is too low, by up to about half where that atom is much the lighter. Reactants and products are each at their lowest found, and apart, from runs that aren't among those timed here. Atoms count as bonded within 1.22 times the sum of their covalent radii plus 0.1 Å, and hollows of different stacking aren't told apart.", "search": "The learned potential PET-MAD began 18 scans and 40 guesses with the bonds half made, and refined the lowest, which it also tried at 24 other places. Another learned potential climbed from 32 copies of the lowest tops. DFT tried 2 of the lowest paths, and a lower one may exist. Moves between sites and conformers are taken to be faster than the step. One calculator jumped between all these structures, which is the likely cause of any warning on its trajectory's energy.", "known_errors": ["Against 15 barriers of small molecules on Ru, Rh, Ir and NiAl, derived from measurements (three are those of functionals that match molecular beams, one of them RPBE), the mean absolute error was 0.41 eV (46% of the mean size) in rev-vdW-DF2, 0.50 (55%) in r²SCAN+rVV10, 0.35 (39%) in optB88-vdW and 0.16 (18%) in RPBE. On average rev-vdW-DF2 put the 7 from the gas 0.56 eV (77%) too low, the 5 splittings on the surface 0.29 eV (31%) too low and the 3 recombinations 0.28 eV (22%) too high. In rev-vdW-DF2, 29 differences between them of over 0.2 eV (0.87 on average) were 58% off, and 86% had the right sign. So rev-vdW-DF2 missed our pass mark (0.2 eV and 25%, with differences under 50% off and 85% right in sign). RPBE met it. Trends between faces are barely tested. No measured case had a halogen, a precursor or a large ligand, or was on Mo or a silicide.", "In all 26 whole reactions that were checked against tabulated enthalpies (of metal halides, carbonyls and RuO₄), all four methods put the way from the gaseous precursor to the film too far uphill, by a mean 1.6 to 1.9 eV a molecule (47% to 57% of the mean size). Their spread doesn't show this error, and how it's shared among the steps is unknown.", "A random 162 steps were searched again on PET-MAD alone, about three times as hard and from another seed. In rev-vdW-DF2 its top was over 0.1 eV lower (about 14% of a typical barrier) in 24, and that much higher in 11. Only 10 of the lower ones were converged saddles that lead to the products, and those were at most 0.5 eV lower.", "As a test of the program alone, VASP made r²SCAN+rVV10 single points on the same structures for 1099 steps of smaller fragments without spin. Its barriers differed from our DFT code's by a mean 0.004 eV (0.6% of their mean size), and by at most 0.03."], "outcome": "The top is a saddle that was converged on DFT's forces, with a negative curvature along its mode. DFT relaxations from its two sides gave the structures before and after it. Those could stop at 0.05 eV/Å, so either may be a shelf and no true minimum.", "top_above_the_reactants_eV": {"rev-vdW-DF2": 0.88, "r²SCAN+rVV10": 0.85, "optB88-vdW": 0.82, "RPBE": 0.97, "range": "0.15 eV, 17% of their mean size (0.06 eV without RPBE)"}, "reaction_energy_eV": {"rev-vdW-DF2": -0.47, "r²SCAN+rVV10": -0.4, "optB88-vdW": -0.43, "RPBE": -0.26, "range": "0.21 eV, 54% of their mean size (0.07 eV without RPBE)", "signs": "agree"}, "rates": {"about": "By transition-state theory, at kT/h over the highest in free energy of the top and the two sides, with no tunnelling, diffusion or count of equivalent paths. Where two fragments meet, a constant is per site, and is to be multiplied by both coverages. The adsorbate's atoms vibrate harmonically on a rigid slab, with imaginary modes and those under 50 cm⁻¹ raised to that, which understates the entropy of what is loosely bound.", "°C": [200, 300, 400], "forward": {"rev-vdW-DF2_zero_point_change_to_the_top_eV": -0.03, "rev-vdW-DF2_prefactor_over_the_top_at_300_°C_per_s": "4.3e+12", "log10_rate_constant_per_s": {"rev-vdW-DF2": [3.6, 5.2, 6.3], "r²SCAN+rVV10": [3.8, 5.4, 6.5], "optB88-vdW": [4.2, 5.7, 6.7], "RPBE": [2.6, 4.4, 5.6], "range": [1.6, 1.3, 1.1], "range_without_RPBE": [0.6, 0.5, 0.4]}}, "backward": {"rev-vdW-DF2_zero_point_change_to_the_top_eV": -0.02, "rev-vdW-DF2_prefactor_over_the_top_at_300_°C_per_s": "5.8e+12", "log10_rate_constant_per_s": {"rev-vdW-DF2": [-1.4, 1.1, 2.9], "r²SCAN+rVV10": [-0.4, 1.9, 3.6], "optB88-vdW": [-0.3, 2.0, 3.7], "RPBE": [-0.1, 2.1, 3.7], "range": [1.3, 1.0, 0.8], "range_without_RPBE": [1.1, 0.9, 0.8]}}}, "in_rev-vdW-DF2": {"apart": {"MoO(NH)Cl*": "Mo to 4 Mo; Cl to 1 Mo; N to 1 Mo; O to 1 Mo", "MoOCl*": "Mo to 4 Mo; Cl to 1 Mo; O to 1 Mo", "NH*": "N to 4 Mo"}, "along_the_path": {"before": {"eV_against_the_top_on_the_structures_mesh": -0.23, "parting_Mo1–N3_Å": 2.08, "bonded": "Mo to 3 Mo; Cl to 1 Mo; N to 2 Mo; O to 1 Mo"}, "top": {"eV_against_the_top_on_the_structures_mesh": 0.0, "parting_Mo1–N3_Å": 2.71, "bonded": "Mo to 4 Mo; Cl to 1 Mo; N to 2 Mo; O to 1 Mo"}, "after": {"eV_against_the_top_on_the_structures_mesh": -1.1, "parting_Mo1–N3_Å": 3.84, "bonded": "Mo to 4 Mo; Cl to 1 Mo; N to 4 Mo; O to 1 Mo"}}, "at_the_top": {"bonds_to_the_slab_Å": {"Mo1–Mo(s)": [2.33, 2.85, 2.86, 3.43], "Cl2–Mo(s)": [2.5], "N3–Mo(s)": [2.08, 2.12], "O5–Mo(s)": [2.04]}, "own_bonds_Å": {"Mo1–Cl2": 2.45, "N3–H4": 1.03, "Mo1–O5": 1.83}, "bader_charge_e": -1.45, "bader_charges_e": {"Mo1": 0.99, "Cl2": -0.6, "N3": -1.17, "H4": 0.32, "O5": -0.99}, "work_function_eV": {"clean": 4.15, "with_it": 4.33}, "d_band_centre_of_the_bonded_atoms_when_clean_eV": -0.31, "largest_move_of_a_slab_atom_Å": 0.38, "wavenumbers_cm-1": "94i 91 107 180 190 204 227 276 298 414 488 612 689 811 3294", "structure_Å": "Mo1 0.00 0.00 1.64; Cl2 1.31 -1.98 2.24; N3 2.36 1.29 1.31; H4 2.30 2.13 1.91; O5 -1.62 0.82 1.84; Mo(s) 0.93 1.03 -0.24; Mo(s) -2.04 -1.97 -0.29; Mo(s) 0.80 -2.03 -0.21; Mo(s) -2.03 0.90 -0.15; Mo(s) 3.81 1.09 -0.17"}}, "run_times": ["a search for a fragment's poses with the learned potential PET-MAD (113 atoms): 1,076 s on 16 vCPUs (Intel Xeon).", "a search for a step's saddles with the learned potential PET-MAD (113 atoms): 2,575 s on 16 vCPUs (AMD EPYC).", "rev-vdW-DF2 search for a saddle and its ends in our DFT code, with the learned potential PET-MAD choosing the steps (113 atoms): 2,647 s on 16 vCPUs (Intel Xeon).", "rev-vdW-DF2 relaxation of a slab in our DFT code (108 atoms): 56 s on 16 vCPUs (AMD EPYC).", "rev-vdW-DF2 single point on a slab in our DFT code, with a search for lower electronic states, 3 runs (108 to 113 atoms): 31 to 1,487 s each on 16 vCPUs (AMD EPYC, Intel Xeon).", "r²SCAN+rVV10 single point on a slab in our DFT code, with a search for lower electronic states, 2 runs (108 to 113 atoms): 227 to 1,061 s each on 16 vCPUs (AMD EPYC, Intel Xeon).", "optB88-vdW single point on a slab in our DFT code, with a search for lower electronic states, 2 runs (108 to 113 atoms): 95 to 149 s each on 16 vCPUs (AMD EPYC, Intel Xeon).", "RPBE single point on a slab in our DFT code, with a search for lower electronic states, 2 runs (108 to 113 atoms): 60 to 122 s each on 16 vCPUs (AMD EPYC, Intel Xeon).", "searches for saddles and their ends with a learned potential, and not DFT (113 atoms): 28 s on one shared H100.", "rev-vdW-DF2 force constants of an adsorbate by finite differences in our DFT code (113 atoms): 2,231 s on 16 vCPUs (AMD EPYC)."]}